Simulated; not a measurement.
{"formula": "VRh", "space_group": "P4/mmm", "property": "electron–phonon coupling and superconductivity", "method": {"name": "An attempt at harmonic phonons and their coupling to the electrons by linear response in r²SCAN, without spin–orbit coupling", "program": "dft", "known_error": "In our tests, several metals that have been made had an imaginary phonon in PBEsol, and of the 48 that didn't, three had one in r²SCAN."}, "notes": ["The remaining notes are on the crystal's structure and ground state.", "A real form can lie above another if it is made at high pressure or temperature. DFT can also misrank two forms, as r²SCAN puts rutile above anatase, and hcp Co above bcc."], "values": {"electron_phonon_coupling_lambda": null, "superconducting_temperature_K": null}, "structure": {"cell": {"a": 2.718, "c": 3.628}, "sites": [["V", "1a", 0, 0, 0], ["Rh", "1d", 0.5, 0.5, 0.5]], "relaxed_in": "r²SCAN", "starting_structure": "a measured one from the Crystallography Open Database"}, "ground_state": {"method": "r²SCAN", "program": "dft", "energy_above_hull_meV_per_atom": 43, "magnetic_order": "none"}, "notes_on_the_results": {"notes": ["No value is given. In r²SCAN it has an imaginary harmonic phonon, of 8.4i meV at q = (0.17, 0.17, 0.5) in the reciprocal axes of the cell that is given. The crystal may distort, or be held by its atoms' own motion, or the functional may be wrong. In that phonon, V has 68% of the atoms' mean square displacement and Rh 32%. That displacement is 68% in the plane of a and b and 32% along c. Of the mean square motion between V and its nearest neighbours (Rh and V), 22% is along the bonds and the rest across them.", "The remaining notes are on the crystal's structure and ground state.", "The crystal lies 43 meV per atom above another structure of this formula, one from the Materials Project in space group Cmmm."]}, "run_times": {"this_property": ["r²SCAN single point (2 atoms, 360 k-points): 6 s on 4 vCPUs (Intel Xeon).", "r²SCAN relaxation, 2 runs (2 atoms, 4 steps): 18 s (3,240 k-points) and 26 s (7,514 k-points) on 4 vCPUs (Intel Xeon).", "r²SCAN DFPT electron–phonon coupling with its ground state, Boltzmann resistivity and Eliashberg equations, stopped early after an imaginary phonon (2 atoms, 1,458 k-points, 54-point q-mesh): 37 s on 16 vCPUs (AMD EPYC).", "Together these used 13 vCPU-minutes."]}}